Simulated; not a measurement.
{"formula": "Rb8Au2O3", "space_group": "C2/m", "property": "spin–orbit splittings at the band edges", "method": {"name": "r²SCAN with spin–orbit coupling", "program": "dft", "known_error": "In our tests on 11 semiconductors with no atom heavier than tellurium, r²SCAN's split-off energies were typically 5% under the measured ones (in Carrier and Wei, arXiv:cond-mat/0403409), while its gaps are usually too narrow, and its spin splittings have had only one test against measurement (Sakano et al., arXiv:1205.3005)."}, "notes": ["The bands, and so the gap, were made self-consistent with spin–orbit coupling, with no atom moved.", "The crystal has an inversion, which with time reversal keeps every level twofold, so no band's spins are split.", "Coordinates of k are in the reciprocal axes of the conventional cell."], "caution": "The crystal's structure or ground state is in some doubt; see the notes after the results.", "structure": {"cell": {"a": 16.044, "b": 8.379, "c": 7.141, "beta": 108.56}, "sites": [["Rb", "4i", 0.0922, 0, 0.3997], ["Rb", "4i", 0.3878, 0, 0.4978], ["Rb", "8j", 0.0948, 0.2184, 0.8847], ["Au", "4i", 0.2718, 0, 0.8329], ["O", "2a", 0, 0, 0], ["O", "4h", 0, 0.259, 0.5]], "relaxed_in": "r²SCAN+rVV10", "starting_structure": "a calculated one from the Alexandria database"}, "values": {"r²SCAN_gap_without_the_coupling_eV": 1.02, "r²SCAN_gap_with_the_coupling_eV": 0.98, "valence_top_at": "zone-boundary point k = (0.5, 0.5, 0)", "conduction_bottom_at": "zone-boundary point k = (1, 0, 0)", "valence_spin_splitting_meV": 0, "valence_spin_splitting_coefficient_α_eV_Å": 0, "conduction_spin_splitting_meV": 0, "conduction_spin_splitting_coefficient_α_eV_Å": 0}, "ground_state": {"method": "r²SCAN+rVV10", "program": "dft", "energy_above_hull_meV_per_atom": 51, "magnetic_order": "none"}, "notes_on_the_results": {"notes": ["Without the coupling, neither edge is a threefold level that lies clear of the other bands, so no split-off energy is given.", "The remaining notes are on the crystal's structure and ground state.", "In our tests on compounds of Rh, Ir, Pd, Pt or Au with oxygen or a halogen, so narrow a gap in r²SCAN+rVV10 was typically 45 to 65% narrower than HSE06's, which may itself be too wide."]}, "run_times": {"this_property": ["r²SCAN single point (13 atoms, 24 k-points): 11 s on 4 vCPUs (Intel Xeon).", "r²SCAN single point (13 atoms, 100 k-points): 5 s on 16 vCPUs (AMD EPYC).", "r²SCAN single point with band energies, 2 runs (13 atoms, 24 k-points): 12 s (bands at 34 k-points) and 19 s (bands at 78 k-points) on 16 vCPUs (Intel Xeon).", "r²SCAN single point with band energies (13 atoms, 24 k-points, bands at 17 k-points): 19 s on 4 vCPUs (Intel Xeon).", "r²SCAN+SOC single point with band energies (13 atoms, 24 k-points, with a search for the band edges over many further k-points): 26 s on 16 vCPUs (Intel Xeon).", "Together these used 19 vCPU-minutes."]}}